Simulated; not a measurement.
{"title": "The residual resistivity of IrAl (CsCl type) with Cu on sites of Al, 2.8 for each 100 of all its sites, which is 6% of its Al sites", "composition, at.%": {"Ir": 50.0, "Al": 47.2, "Cu": 2.8}, "the perfect crystal": "IrAl (CsCl type), Pm-3m (221)", "series": ["The residual resistivity of IrAl (CsCl type) with Cu on sites of Al", "The residual resistivity of IrAl (CsCl type) with defects, about 3 for each 100 of all the crystal's sites", "The residual resistivity of aluminides with Cu on sites of Al, about 3 for each 100 of all the crystal's sites"], "method": "The Kubo–Greenwood formula, summed by our own script on the levels and velocities of plane-wave PAW DFT in VASP 6.6.1, in r²SCAN, PBEsol and LDA, all on structures that PBEsol relaxed at 400 eV on 2×2×2 k-points. Each method has one self-consistent run on each cell, on 8 other inequivalent k-points, at 400 eV, with a Gaussian smearing of 0.1 eV and the PBE PAW datasets Al, Cu and Ir. The runs have no spin, and no moments were tried. A periodic cell conducts perfectly by itself, so each one's conductivity, as a mean over directions, was summed with an added scattering rate η of 0.1 to 0.5 eV (a Lorentzian's half width), and fitted to 1/(ρ + aη) + cη. The result is the cells' mean ρ, and the extrapolation is our own. The atoms are at rest, so it leaves out phonons, as well as grain boundaries, surfaces, spin–orbit coupling and localisation beyond the cell.", "structures found by": "Three supercells of different shapes each had 106 Ir and 106 Al sites. In each, 6 random Al atoms were replaced by Cu. Each cell was shaken and relaxed on the learned potential PET-MAD, and PBEsol then relaxed its atoms and its cell. The disorder is frozen in, and wasn't annealed. We didn't calculate whether the crystal would hold so much, or would hold it in this form, so a real film may instead have other defects, clusters or a second phase.", "our tests": "We compared about 680 of our results with about 3 defects for each 100 sites, in PBEsol, with the dilute limit by another method and program, which they needn't match exactly. In hosts with ample carriers, about 530 defects with no spin gave a median of 0.99 times that limit, with four fifths between 0.78 and 1.22 times, and all between 0.3 and 2.5. Another 70 weak scatterers, whose limit is under 5 µΩ·cm, gave 0.8 to 2.3 times, and 34 that were run with spin 0.2 to 1.9. In semimetals and other hosts with few carriers, 46 gave 0.1 to 3.3 times. That leaves out the cases that we call unresolved and ten whose guests lay in another place, and no larger amount was compared. The functionals share these errors, so their spread is no bound on them.", "lab check": "This method narrowly passed its lab check on crystals. r²SCAN (or PBEsol, for three with moments) was off by a factor of 1.32 on average, where our limit for passing is 1.35, against the measured residual resistivities of 21 crystals with 2 to 26% of vacancies or solutes. It gave 0.6 to 1.3 times the measured value, but 3.5 times for one nitride whose perfect crystal is unstable. It put in the right order all ten pairs that differ only in amount, and whose measured values differ by over 20%. None had interstitials or exchanged atoms, and none was of NiAl, TiN, Ru, Mo, Rh or Ir.", "doubts": ["Spin–orbit coupling, which these values lack, raised the resistivity of a lone defect of their sort by 20% in our other runs.", "Some of these results are doubtful; see the notes after them."], "results": {"r²SCAN": {"the same for the perfect crystal, which should give zero, µΩ·cm": 1.2, "states at the Fermi level, per eV and atom": 0.15, "the perfect crystal's states there": 0.18}}, "the methods' range, as % of their mean": 5, "the resistivity over the number of defects for each 100 of all the sites, µΩ·cm": {"r²SCAN": 5.5}, "the first cell": {"vectors, Å": [[-0.001, -11.949, 5.971], [2.99, -5.979, -11.952], [14.929, 2.988, 2.984]], "atoms, Å": [["Al", 4.5, -10.41, -7.46], ["Al", 4.49, -16.45, -4.48], ["Al", 4.49, -13.45, -4.48], ["Al", 4.49, -13.44, -1.5], ["Al", 4.53, -10.46, -4.49], ["Al", 4.49, -10.45, -1.52], ["Al", 4.49, -10.45, 1.49], ["Al", 4.52, -10.46, 4.48], ["Al", 4.53, -7.47, -4.53], ["Al", 4.49, -7.47, -1.52], ["Al", 4.49, -7.47, 1.5], ["Al", 4.48, -7.47, 4.49], ["Al", 4.49, -4.53, -7.46], ["Al", 4.45, -4.48, -4.49], ["Al", 4.49, -4.49, -1.51], ["Al", 4.48, -4.47, 1.5], ["Al", 7.47, -10.45, -7.42], ["Al", 4.49, -13.44, 1.48], ["Al", 4.48, -1.5, -1.51], ["Al", 4.49, -1.49, 1.5], ["Al", 7.47, -16.45, -4.48], ["Al", 7.48, -13.43, -4.48], ["Al", 7.47, -13.45, -1.51], ["Al", 7.46, -10.45, -1.55], ["Al", 7.46, -10.45, 1.52], ["Al", 7.43, -7.47, -7.42], ["Al", 7.46, -7.47, -1.55], ["Al", 7.46, -7.47, 1.5], ["Al", 7.45, -7.5, 4.49], ["Al", 10.45, -13.46, -4.48], ["Al", 7.5, -4.49, -7.46], ["Al", 7.46, -4.52, -4.49], ["Al", 7.46, -4.48, -1.5], ["Al", 7.46, -4.48, 1.5], ["Al", 10.44, -10.45, -7.46], ["Al", 7.47, -13.44, 1.48], ["Al", 7.46, -1.46, -1.5], ["Al", 7.46, -1.49, 1.5], ["Al", 10.44, -7.44, -7.45], ["Al", 10.45, -4.49, -10.45], ["Al", 10.44, -13.48, -1.51], ["Al", 10.41, -10.45, -4.49], ["Al", 10.44, -10.45, -1.51], ["Al", 10.44, -10.45, 1.49], ["Al", 10.4, -10.46, 4.48], ["Al", 10.41, -7.47, -4.49], ["Al", 10.44, -7.48, -1.51], ["Al", 10.44, -7.47, 1.5], ["Al", 10.44, -7.47, 4.48], ["Al", 13.42, -13.46, -4.49], ["Al", 10.44, -4.48, -4.52], ["Al", 10.44, -4.49, -1.5], ["Al", 10.44, -4.48, 1.49], ["Al", 10.45, -4.48, 4.48], ["Al", 10.44, -1.48, -4.48], ["Al", 10.44, -1.49, -1.5], ["Al", 10.43, -1.48, 1.5], ["Al", 13.44, -7.46, -7.47], ["Al", 10.44, 1.49, 1.5], ["Al", 13.43, -13.45, -1.5], ["Al", 13.43, -10.46, -4.49], ["Al", 13.44, -10.46, -1.5], ["Al", 13.44, -10.46, 1.49], ["Al", 13.44, -10.46, 4.47], ["Al", 13.43, -7.46, -4.49], ["Al", 13.43, -7.47, -1.5], ["Al", 13.43, -7.47, 1.49], ["Al", 13.44, -7.47, 4.47], ["Al", 13.44, -7.48, 7.46], ["Al", 13.39, -4.48, -7.46], ["Al", 13.44, -4.47, -4.48], ["Al", 13.43, -4.48, -1.5], ["Al", 13.44, -4.47, 1.48], ["Al", 13.44, -4.47, 4.48], ["Al", 16.43, -10.46, -4.49], ["Al", 13.43, -1.5, -4.49], ["Al", 13.47, -1.5, -1.5], ["Al", 13.44, -1.49, 1.49], ["Al", 13.45, -1.48, 4.49], ["Al", 13.45, 1.48, 1.48], ["Al", 16.43, -4.49, -7.47], ["Al", 16.43, -13.46, -1.5], ["Al", 16.43, -10.46, -1.5], ["Al", 16.43, -10.46, 1.48], ["Al", 1.5, -13.49, 1.48], ["Al", 16.43, -7.46, -4.48], ["Al", 16.43, -7.46, -1.51], ["Al", 1.5, -10.45, -1.5], ["Al", 1.5, -10.45, 1.49], ["Al", 1.5, -10.46, 4.48], ["Al", 16.47, -4.48, -4.48], ["Al", 16.43, -4.44, -1.5], ["Al", 1.5, -7.46, -1.5], ["Al", 1.5, -7.46, 1.5], ["Al", 4.49, -13.44, -7.46], ["Al", 16.43, -1.5, -4.44], ["Al", 1.51, -4.48, -1.54], ["Al", 1.51, -4.48, 1.5], ["Al", 1.5, -1.5, -1.5], ["Al", 4.49, -7.48, -10.42], ["Cu", 4.49, -7.48, -7.46], ["Cu", 7.47, -10.43, -4.49], ["Cu", 7.46, -10.46, 4.47], ["Cu", 7.47, -7.49, -4.49], ["Cu", 10.45, -4.48, -7.46], ["Cu", 1.5, -4.48, -4.49], ["Ir", 3.0, -11.96, -8.96], ["Ir", 0.01, -0.01, -0.02], ["Ir", 2.99, -14.95, -5.98], ["Ir", 2.99, -14.94, -3.0], ["Ir", 2.99, -11.96, -5.98], ["Ir", 2.98, -11.95, -3.0], ["Ir", 2.99, -11.93, -0.01], ["Ir", 2.98, -11.94, 2.97], ["Ir", 2.98, -8.98, -8.98], ["Ir", 2.96, -8.99, -5.95], ["Ir", 2.97, -8.97, -2.99], ["Ir", 2.99, -8.96, 0.0], ["Ir", 2.98, -8.97, 2.99], ["Ir", 2.98, -5.97, -8.98], ["Ir", 2.98, -5.98, -5.97], ["Ir", 3.0, -6.0, -2.98], ["Ir", 2.99, -5.98, 0.0], ["Ir", 2.99, -5.98, 2.99], ["Ir", 3.01, -2.96, -6.0], ["Ir", 3.01, -2.97, -2.98], ["Ir", 2.99, -2.99, -0.01], ["Ir", 2.98, -0.01, -0.02], ["Ir", 5.97, -14.97, -5.98], ["Ir", 5.97, -14.95, -2.99], ["Ir", 5.96, -11.99, -5.99], ["Ir", 5.96, -11.98, -2.99], ["Ir", 5.98, -11.93, -0.01], ["Ir", 5.95, -11.96, 2.96], ["Ir", 6.0, -8.98, -8.99], ["Ir", 5.97, -8.99, -5.99], ["Ir", 5.94, -8.95, -2.98], ["Ir", 5.98, -8.96, 0.0], ["Ir", 5.95, -8.95, 2.97], ["Ir", 5.95, -8.97, 5.99], ["Ir", 5.99, -5.97, -8.98], ["Ir", 5.98, -5.93, -5.98], ["Ir", 5.96, -5.95, -2.98], ["Ir", 5.97, -5.98, 0.01], ["Ir", 5.97, -5.97, 2.99], ["Ir", 5.98, -2.97, -5.98], ["Ir", 5.99, -2.99, -3.0], ["Ir", 5.97, -3.0, -0.01], ["Ir", 5.98, -2.99, 2.98], ["Ir", 5.95, -0.02, 0.0], ["Ir", 8.94, -14.94, -3.0], ["Ir", 8.98, -11.98, -5.99], ["Ir", 8.98, -11.97, -2.98], ["Ir", 8.95, -11.93, -0.01], ["Ir", 8.97, -11.96, 2.96], ["Ir", 8.99, -8.96, -6.01], ["Ir", 8.99, -8.96, -2.97], ["Ir", 8.95, -8.96, 0.0], ["Ir", 8.97, -8.94, 2.97], ["Ir", 8.97, -8.95, 5.98], ["Ir", 8.95, -6.0, -8.97], ["Ir", 8.96, -5.97, -5.97], ["Ir", 8.97, -5.95, -2.97], ["Ir", 8.95, -5.98, 0.01], ["Ir", 8.95, -5.97, 3.0], ["Ir", 8.94, -2.96, -5.96], ["Ir", 8.95, -2.99, -2.98], ["Ir", 8.95, -2.99, 0.0], ["Ir", 8.96, -2.99, 2.99], ["Ir", 8.97, -0.01, 0.01], ["Ir", 11.95, -14.93, -3.0], ["Ir", 11.95, -11.95, -5.98], ["Ir", 11.95, -11.94, -3.0], ["Ir", 11.94, -11.94, -0.01], ["Ir", 11.94, -11.95, 2.98], ["Ir", 11.96, -8.97, -5.97], ["Ir", 11.96, -8.96, -3.0], ["Ir", 11.94, -8.96, 0.0], ["Ir", 11.95, -8.96, 2.98], ["Ir", 11.95, -8.97, 5.96], ["Ir", 11.96, -5.99, -8.97], ["Ir", 11.97, -5.99, -5.95], ["Ir", 11.94, -5.97, -2.98], ["Ir", 11.93, -5.98, 0.0], ["Ir", 11.94, -5.97, 2.98], ["Ir", 11.95, -5.98, 5.97], ["Ir", 11.95, -2.96, -5.96], ["Ir", 11.93, -2.98, -2.98], ["Ir", 11.93, -2.98, 0.0], ["Ir", 11.95, -2.98, 2.99], ["Ir", 11.94, 0.0, -0.01], ["Ir", 11.95, 0.0, 2.99], ["Ir", 14.94, -14.95, -3.0], ["Ir", 14.93, -11.96, -3.0], ["Ir", 14.93, -11.96, -0.02], ["Ir", 14.91, -11.93, 2.95], ["Ir", 14.94, -8.96, -5.98], ["Ir", 14.93, -8.97, -3.0], ["Ir", 14.93, -8.97, -0.01], ["Ir", 14.94, -8.95, 2.98], ["Ir", 14.93, -8.96, 5.95], ["Ir", 14.94, -5.97, -5.98], ["Ir", 14.92, -5.98, -2.99], ["Ir", 14.92, -5.98, -0.01], ["Ir", 14.93, -5.97, 2.98], ["Ir", 14.93, -5.97, 5.97], ["Ir", 14.93, -2.99, -5.99], ["Ir", 14.9, -3.01, -3.01], ["Ir", 14.91, -3.01, 0.01], ["Ir", 14.94, -2.98, 2.99], ["Ir", 14.92, 0.01, 0.0], ["Ir", 14.94, 0.0, 2.98]]}, "notes_on_the_results": {"doubts": ["In r²SCAN, PBEsol and LDA a higher range of η moves the value by over 20%.", "The perfect crystal should give zero, but gives 2.0 µΩ·cm in PBEsol and 2.2 µΩ·cm in LDA, as the fit can take low transitions between a crystal's own bands for scattering. This value may be too high by about as much."]}, "run_times": ["relaxations with the learned potential PET-MAD, and not DFT, 4 runs (212 atoms): 15 to 33 s each on 4 vCPUs (AMD EPYC, Intel Xeon).", "PBEsol relaxation, in VASP, 4 runs (212 atoms): 726 to 1,289 s each on 32 vCPUs (AMD EPYC).", "r²SCAN single point with optical matrix elements, in VASP, 6 runs (212 atoms): 1,702 to 4,315 s each on 32 vCPUs (AMD EPYC, Intel Xeon).", "PBEsol single point with optical matrix elements, in VASP, 6 runs (212 atoms): 1,143 to 3,316 s each on 32 vCPUs (AMD EPYC).", "LDA single point with optical matrix elements, in VASP, 6 runs (212 atoms): 776 to 2,789 s each on 32 vCPUs (AMD EPYC, Intel Xeon)."]}